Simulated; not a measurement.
{"formula": "LaFeGe2O7", "space_group": "P2_1/c", "property": "band gap", "method": {"name": "HSE06, without phonons or spin–orbit coupling", "program": "dft", "known_error": "In our tests on 44 magnetic insulators of 3d metals, HSE06 missed the measured gap, mostly an edge of absorption, by 0.7 eV on average, and was usually too wide."}, "notes": ["Whether the gap is direct is judged in the zone of the magnetic cell, which is twice as large as the crystal's primitive cell and folds its bands.", "Excitations within a partly filled d shell can absorb light far below this gap.", "The remaining notes are on the crystal's structure and ground state.", "r²SCAN+U can choose the wrong magnetic order, or give one to a crystal that really has none."], "structure": {"cell": {"a": 7.335, "b": 6.677, "c": 13.113, "beta": 117.28}, "sites": [["La", "4e", 0.239, 0.1467, 0.4764], ["Fe", "4e", 0.2135, 0.1041, 0.7325], ["Ge", "4e", 0.214, 0.6569, 0.4588], ["Ge", "4e", 0.2961, 0.5914, 0.7187], ["O", "4e", 0.0086, 0.6701, 0.9206], ["O", "4e", 0.1556, 0.6856, 0.1863], ["O", "4e", 0.2055, 0.0455, 0.873], ["O", "4e", 0.2195, 0.1048, 0.2786], ["O", "4e", 0.2504, 0.5061, 0.5784], ["O", "4e", 0.4094, 0.6788, 0.9837], ["O", "4e", 0.4385, 0.1275, 0.6985]], "relaxed_in": "r²SCAN+U (U = 2.5 eV on Fe)", "starting_structure": "a calculated one from the Materials Project"}, "values": {"band_gap_eV": 4.05, "gap_type": "direct", "least_direct_gap_eV": 4.05, "sizes_of_the_largest_moments_within_atomic_spheres_μB": {"Fe": 3.94, "O": 0.13}}, "ground_state": {"method": "r²SCAN+U", "program": "dft", "energy_above_hull_meV_per_atom": 3, "band_gap_eV": 2.96, "magnetic_order": "antiferromagnetic"}, "run_times": {"this_property": ["HSE06 single point with band energies (88 atoms, 4 k-points, bands at 3 k-points, spin-polarised): 2.9 min on 32 vCPUs (AMD EPYC)."]}}